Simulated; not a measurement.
{"formula": "RhGeTe", "space_group": "P2_1", "property": "orbital make-up of the electronic states", "method": {"name": "r²SCAN, with Löwdin's projections of the states", "program": "our DFT code", "known_error": "In our tests on 61 crystals, our DFT code and VASP agreed within 0.05 eV on a centre and 1 point on a share nine times in ten, but another choice of orbitals often changes a share by 10 to 60% of itself, and typically moves a centre by 0.1 eV, or by 0.3 for an early metal's d and 0.7 for a metal's p."}, "notes": ["Our DFT code projects the states on free atoms' orbitals, made orthogonal by Löwdin's method, and our own script averages over energy, so counts and shares are approximate.", "A shell's centre is the mean energy of the middle 80% of its filled states, over all its element's atoms, and its marks are the means around their 10% and 90% points. Its count includes its share of the bonds, so a formally empty shell has one too.", "Energies are from the valence-band top, and states are counted down to −12 eV, or −17 for Ge 4s, Ge 4p, Te 5s and Te 5p. A shell may have gaps between its marks, so its centre is a mean and needn't be a level. Weight in a distant band can pull a mark far out, and the centre too.", "The shares of the highest filled and the lowest empty state are means over any states that are degenerate with them. Those within 0.3 eV can differ, since a flatter band nearby can outweigh that state.", "The rest of the states lies in shells that aren't named, such as most elements' outer s, or in no orbital, as between the atoms. Most metals' empty p shells aren't projected on, so their neighbours' counts and shares take in part of that weight.", "These states are calculated without spin–orbit coupling, which would split Te 5p."], "caution": "The crystal's structure or ground state is in some doubt; see the notes after the results.", "structure": {"cell": {"a": 6.42, "b": 6.388, "c": 6.513, "beta": 115.2}, "sites": [["Rh", "2a", 0.2242, 0, 0.467], ["Rh", "2a", 0.2292, 0.5015, 0.9511], ["Ge", "2a", 0.1473, 0.3466, 0.5775], ["Ge", "2a", 0.3536, 0.8525, 0.8686], ["Te", "2a", 0.1651, 0.1213, 0.0654], ["Te", "2a", 0.3433, 0.6191, 0.3792]], "relaxed_in": "r²SCAN", "starting_structure": "a calculated one from the Alexandria database"}, "values": {"filled_shells": {"Rh 4d": {"electrons_per_atom": 8.3, "centre_eV": -2.91, "lower_mark_eV": -5.1, "upper_mark_eV": -1.4}, "Ge 4s": {"electrons_per_atom": 1.6, "centre_eV": -8.2, "lower_mark_eV": -10.2, "upper_mark_eV": -3.6}, "Ge 4p": {"electrons_per_atom": 2.5, "centre_eV": -3.0, "lower_mark_eV": -7.5, "upper_mark_eV": -0.8}, "Te 5s": {"electrons_per_atom": 1.8, "centre_eV": -12.01, "lower_mark_eV": -13.3, "upper_mark_eV": -6.5}, "Te 5p": {"electrons_per_atom": 4.0, "centre_eV": -3.83, "lower_mark_eV": -6.8, "upper_mark_eV": -0.9}}, "shares_within_0.3_eV_of_the_valence_band_top_percent": {"Te 5p": 38, "Ge 4p": 36, "Rh 4d": 17, "Te 5s": 2, "Ge 4s": 1, "the rest": 6}, "shares_within_0.3_eV_of_the_conduction_band_bottom_percent": {"Rh 4d": 46, "Te 5p": 30, "Ge 4p": 12, "Ge 4s": 5, "Te 5s": 4, "the rest": 3}, "shares_of_the_highest_filled_state_percent": {"Te 5p": 34, "Ge 4p": 31, "Rh 4d": 24, "Te 5s": 3, "Ge 4s": 1, "the rest": 7}, "shares_of_the_lowest_empty_state_percent": {"Rh 4d": 53, "Te 5p": 30, "Te 5s": 7, "Ge 4p": 6, "Ge 4s": 1, "the rest": 3}}, "ground_state": {"method": "r²SCAN", "program": "our DFT code", "energy_above_hull_meV_per_atom": 105, "magnetic_order": "none"}, "notes_on_the_results": {"notes": ["The remaining notes are on the crystal's structure and ground state.", "The crystal lies 105 meV per atom above another structure of this formula, one from the Materials Project in space group Pbca.", "In r²SCAN, a gap as narrow as this crystal's is often half the real one, or less."]}, "run_times": {"this_property": ["Our DFT code, r²SCAN single point with density of states (12 atoms, 5×5×5 k-mesh, 900-point k-mesh for the density of states): 94 s on 16 vCPUs (Intel Xeon)."]}}